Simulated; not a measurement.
{"formula": "MnCrGeO6", "space_group": "P4_2nm", "property": "lattice thermal conductivity", "of": {"temperature_K": 600}, "method": {"name": "the phonons' Boltzmann equation with three-phonon, four-phonon and isotope scattering but none by spins, and wave-like tunnelling between branches, on forces from r²SCAN+U", "program": "The DFT code, phono3py 4.13 and FourPhonon 1.3, with our own scripts for the force constants", "known_error": "In our test of r²SCAN near 300 K on 44 crystals that are bonded in three dimensions, it lay typically 13% above single crystals' measured values and 50% above polycrystals', and one in ten was off by a factor of 2. None of those was a metal or a magnet, or held hydrogen."}, "notes": ["The conductivity is a mean over directions, for the perfect lattice as it is at 0 K, whether or not that survives to this temperature.", "The force constants were fitted to the forces in 40 randomly displaced supercells, with Born charges found by perturbation theory with PBEsol+U, on the crystal as relaxed in that, with a U of 2.8 eV on Cr and 3.9 eV on Mn.", "The forces are those of the antiferromagnetic state that was calculated, at 0 K. Heat that the spins carry is left out, and so is their scattering of phonons. That scattering would lower the lattice's part, above all where the spins are disordered. In our test at 300 K, MnF₂, MnO and MnTe, and NiO and Fe₂O₃ with a U, came out at 0.7 to 1.4 times their measured conductivities, but Cr₂O₃ at 3.4 times.", "The strongest bonds set the cubic forces' share, which says little of a loosely held atom.", "The carriers' medians are weighted by the heat that each mode carries, and that of the free path needn't be the product of the other two. These medians follow whichever modes still carry the heat, so more scattering can raise them.", "Branches are counted from the lowest at each wavevector.", "The phonons' mesh has 405 wavevectors, and a listed mode's share of the heat is that of all its equivalent wavevectors together. The modes nearest Γ also stand for the longer waves that the mesh misses, so their shares, and those of the lowest frequencies, depend on the mesh.", "Tunnelling between branches is in the conductivity, and is left out of the shares of the heat and of the medians.", "The crystal is taken as perfectly ordered, and any mixing of its elements on one kind of site, as in a solid solution, would usually lower the conductivity, and greatly if their masses differ widely.", "An element's sites are numbered in the order in which the structure lists them.", "The heat capacity and the diffusivity too are the vibrations' alone.", "Wavevectors q are in the reciprocal axes of the conventional cell.", "The remaining notes are on the crystal's structure and ground state.", "In our tests on oxides, the gap in r²SCAN with a U missed measured ones by 0.5 eV on average, and was about as often too wide as too narrow.", "r²SCAN+U can choose the wrong magnetic order, or give one to a crystal that really has none."], "values": {"conductivity_W_per_m_K": 11, "conductivity_by_axis_W_per_m_K": {"a": 10, "b": 10, "c": 12}, "isotopically_pure_conductivity_W_per_m_K": 11, "conductivity_in_100_nm_grains_W_per_m_K": 8.3, "conductivity_by_axis_within_one_100_nm_grain_W_per_m_K": {"a": 7.9, "b": 7.9, "c": 9.1}, "frequency_below_which_heat_is_carried_in_100_nm_grains_cm-1": {"50%": 143, "90%": 321}, "percent_of_heat_by_the_lowest_three_branches_in_100_nm_grains": 60, "lattice_thermal_diffusivity_mm2_per_s": 2.8, "isochoric_heat_capacity_MJ_per_m3_K": 4.0, "heat_carriers": {"median_free_path_nm": 22, "median_speed_km_per_s": 4.6, "median_lifetime_ps": 4.2, "percent_of_heat_capacity_that_carries_half_the_heat": 1.0}, "frequency_below_which_heat_is_carried_cm-1": {"50%": 114, "90%": 287}, "percent_of_heat_by_frequency_cm-1": {"0 to 50": 8, "50 to 100": 30, "100 to 150": 28, "150 to 200": 14, "200 to 250": 6, "250 to 300": 5, "300 to 350": 3, "350 to 400": 2, "over 400": 4}, "percent_of_heat_by_branch": {"1": 30, "2": 18, "3": 21, "4": 4, "5": 7, "6": 2, "7 to 54": 19}, "modes_that_carry_the_most_heat": [{"branch": 3, "at": "q = (0, 0, 1/5)", "equivalent_wavevectors": 2, "frequency_cm-1": 74, "speed_km_per_s": 9.6, "lifetime_ps": 24, "percent_of_heat": 4.6}, {"branch": 3, "at": "q = (1/9, 0, 1/5)", "equivalent_wavevectors": 8, "frequency_cm-1": 100, "speed_km_per_s": 8.7, "lifetime_ps": 7.2, "percent_of_heat": 4.1}, {"branch": 3, "at": "q = (1/9, 0, 0)", "equivalent_wavevectors": 4, "frequency_cm-1": 66, "speed_km_per_s": 7.7, "lifetime_ps": 13, "percent_of_heat": 3.6}, {"branch": 1, "at": "q = (1/9, 0, 1/5)", "equivalent_wavevectors": 8, "frequency_cm-1": 53, "speed_km_per_s": 4.6, "lifetime_ps": 18, "percent_of_heat": 2.9}, {"branch": 1, "at": "q = (1/9, 0, 0)", "equivalent_wavevectors": 4, "frequency_cm-1": 42, "speed_km_per_s": 4.9, "lifetime_ps": 24, "percent_of_heat": 2.7}, {"branch": 1, "at": "q = (1/9, 1/9, 1/5)", "equivalent_wavevectors": 8, "frequency_cm-1": 55, "speed_km_per_s": 4.1, "lifetime_ps": 19, "percent_of_heat": 2.2}, {"branch": 1, "at": "q = (2/9, 1/9, 0)", "equivalent_wavevectors": 8, "frequency_cm-1": 82, "speed_km_per_s": 6.7, "lifetime_ps": 8.0, "percent_of_heat": 2.1}, {"branch": 1, "at": "q = (2/9, 1/9, 1/5)", "equivalent_wavevectors": 16, "frequency_cm-1": 85, "speed_km_per_s": 4.9, "lifetime_ps": 7.6, "percent_of_heat": 2.1}], "heat_capacity_weighted_anharmonic_linewidth_percent_of_frequency": 2.4, "cubic_forces_at_classical_thermal_displacements_percent_of_harmonic": 17, "four_phonon_percent_of_heat_carrying_phonons_scattering": 5, "tunnelling_percent_of_conductivity": 9}, "structure": {"cell": {"a": 4.397, "c": 8.702}, "sites": [["Mn", "2a", 0, 0, 0], ["Cr", "2a", 0, 0, 0.332], ["Ge", "2a", 0, 0, 0.6642], ["O", "4c", 0.1956, 0.1956, 0.8307], ["O", "4c", 0.1959, 0.1959, 0.5004], ["O", "4c", 0.1966, 0.1966, 0.1644]], "relaxed_in": "r²SCAN+U (U = 1.7 eV on Mn and 1 eV on Cr)", "starting_structure": "a calculated one from the Alexandria database"}, "ground_state": {"method": "r²SCAN+U", "program": "dft", "energy_above_hull_meV_per_atom": 21, "magnetic_order": "antiferromagnetic"}, "notes_on_the_results": {"notes": ["The conductivity would be 5% higher without four-phonon scattering, and unchanged in the relaxation-time approximation.", "Our own correction for the longest sound waves, which phono3py's mesh samples poorly, gives 12% of the conductivity.", "The grains' walls are taken to scatter every phonon. The conductivity in grains includes 0.96 W/(m K) of tunnelling, which was calculated again with the walls' scattering added to the modes' widths. The values by axis within one grain include tunnelling.", "Tunnelling isn't calculated again for the mean values without four-phonon scattering and with one isotope of each element, but is held at 0.96 W/(m K).", "By the fitted force constants, the lowest optical mode at Γ is 155 cm⁻¹, moving the atoms mostly perpendicular to c, with 100% of its kinetic energy on O (37% on O3 and 33% on O2); and the lowest mode of the waves that double the cell, at Z, is 85 cm⁻¹, moving the atoms mostly perpendicular to c, with 31% of its kinetic energy on Ge, 29% on O (10% on O2), 20% on Cr and 20% on Mn. A mode can be low because its atoms are heavy, so these shares needn't show which atom is held most loosely.", "A separate calculation of its harmonic spectrum, by frozen waves, found no imaginary mode at its own wavevectors."]}, "run_times": {"this_property": ["Drawing of randomly displaced supercells: 3 s on 4 vCPUs (AMD EPYC).", "r²SCAN+U single point, 44 runs (spin-polarised): from 55 s (108 atoms, 6 k-points) to 6.0 min (180 atoms, 12 k-points) on 16 vCPUs (AMD EPYC), summing to 95 min.", "PBEsol+U single point, 2 runs (36 atoms, 32 k-points, spin-polarised): 26 to 27 s each on 4 vCPUs (AMD EPYC).", "PBEsol+U single point, 2 runs (36 atoms, spin-polarised): 18 s (147 k-points) and 24 s (6×6×6 k-mesh) on 16 vCPUs (AMD EPYC).", "PBEsol+U search for the lowest filling of the orbitals (36 atoms, 9 k-points, spin-polarised, light settings): 1.8 min on 4 vCPUs (AMD EPYC).", "PBEsol+U relaxation (36 atoms, 75 k-points, spin-polarised, 5 steps): 24 s on 16 vCPUs (AMD EPYC).", "PBEsol+U single point with band energies, 2 runs (36 atoms, 147 k-points, spin-polarised): 25 s (bands at 10 k-points) and 58 s (bands at 59 k-points) on 16 vCPUs (AMD EPYC).", "PBEsol+U DFPT permittivity and Born charges with their ground state (36 atoms, 147 k-points, further k-points of its own for the field's response, spin-polarised): 2.0 min on 16 vCPUs (AMD EPYC).", "phono3py and FourPhonon, phonon Boltzmann transport with three-phonon scattering and randomly sampled four-phonon processes, after a fit of force constants to given forces (18 atoms, 405 three-phonon q-points): 3.1 min on 16 vCPUs (AMD EPYC).", "Together these used 27 vCPU-hours."]}}